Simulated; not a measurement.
{"formula": "Mg3ZnO4", "space_group": "Pmmm", "property": "point defect", "of": {"defect": "Al on Zn's site"}, "method": {"name": "HSE06 supercell at one k-point, with the atoms held where r²SCAN left them after a search in PBEsol, and corrected for its size", "program": "VASP 6.6.1, with our DFT code for the band gap and the permittivities, and pydefect 0.10.1 for the correction"}, "notes": ["Charges from +1 to −1 were calculated, in a supercell of 96 atoms whose images lie 10.3 Å apart. There, at one mean-value k-point, away from Γ, VASP relaxed ten defect structures with PBEsol, and then, with r²SCAN, the best at each charge that the defect held. A relaxation stops, often at its first step in the second functional, once it is predicted to gain under 4 meV more in the first or 8 meV in the second, and that gain is counted. One that runs out of steps may have up to 50 meV left. The size correction (after Kumagai and Oba) uses a static permittivity of 11.9 to 13.0 by axis.", "Only the nearest neighbours are listed, so longer bonds may be left out.", "The remaining notes are on the crystal's structure and ground state.", "The gap in r²SCAN is typically 20 to 30% too narrow, by our tests."], "caution": "Some of these results are doubtful; see the notes after them.", "values": {"host_band_gap_eV": 4.88, "stable_charges": [1, 0], "transition_levels": [{"charges": "+1/0", "above_valence_band_eV": 4.85, "below_conduction_band_eV": 0.03, "kind": "shallow donor"}]}, "structure": {"cell": {"a": 2.988, "b": 4.219, "c": 5.968}, "sites": [["Mg", "1a", 0, 0, 0], ["Mg", "2t", 0.5, 0.5, 0.2501], ["Zn", "1c", 0, 0, 0.5], ["O", "1e", 0, 0.5, 0], ["O", "1g", 0, 0.5, 0.5], ["O", "2s", 0.5, 0, 0.2447]], "relaxed_in": "r²SCAN", "starting_structure": "a calculated one from the Alexandria database"}, "ground_state": {"method": "r²SCAN", "program": "our DFT code", "energy_above_hull_meV_per_atom": 23, "magnetic_order": "none"}, "notes_on_the_results": {"notes": ["VASP then ran HSE06 on two of the defect's structures and on the perfect cell, with the atoms held. Those are the states that were stable in r²SCAN or might become so, and the hybrid hasn't tested any other charge. The valence-band top is the perfect cell's highest level, moved by r²SCAN's step from its k-point to the true top, and the gap of 4.9 eV is HSE06's by our DFT code.", "As the Fermi level rises through the gap, the defect's charge goes from +1 to 0. (+1/0) is shallow: no deeper state of its electron was found, and a hydrogen-like model with a calculated band mass of 0.34 free-electron masses binds it by roughly 0.03 eV. No negative state was found to be stable in the gap.", "Counting from the valence-band top, the study from r²SCAN's energies, in the same gap, has (+1/0) shallow, about 0.03 eV from the conduction-band bottom by a hydrogen-like model.", "At a charge of +1, it has 6 O at 1.94 to 1.99 Å, where Zn had 6 O at 2.13 Å.", "In HSE06 some of the charge is in a band at a charge of 0, so that state is left out.", "At a charge of −1 the extra electrons spread widely from each of the search's usual starting structures that settled in PBEsol, whose conduction band lies too low. So four distorted starting structures were relaxed again at a k-point where that band lies 1.02 eV higher. None gave a settled structure with those electrons localised in the gap. A DX centre isn't ruled out.", "These further numbers aren't settled. A state at a charge of 0 isn't counted, since some of the charge is in a band. If it is counted, then by HSE06's own states, at +1 and 0, (+1/0) lies 0.23 eV inside the conduction band. The energy of so spread an electron depends on the cell. At its one k-point, the perfect crystal's lowest empty level lies 0.56 eV above the conduction-band bottom, and the electron gains up to 0.14 eV by exchange with itself.", "A shallow level's depth isn't the hybrid's own, since the model takes its mass and permittivity from the study in r²SCAN. HSE06 often makes so wide a gap too narrow, by a few tenths of an eV or, in the widest, by over 2 eV, so levels may lie further from one edge or both than is given, and one just inside the true gap may be missed.", "Another form of this crystal is 1 meV per atom lower, so this one may be unstable to a distortion that this supercell can't hold."], "on_the_method": {"known_error": "Twenty donors' levels were 0.13 eV from measured ones on average, but the eight deeper than 0.1 eV were 0.3 off and the worst 1.2."}}, "run_times": {"this_property": ["Our DFT code, r²SCAN single point (8 atoms, 120 k-points): 6 s on 4 vCPUs (AMD EPYC).", "Our DFT code, HSE06 single point with band energies (8 atoms, 108 k-points, bands at 4 k-points): 30 s on 16 vCPUs (AMD EPYC).", "Our DFT code, r²SCAN single point with band energies (8 atoms, 256 k-points, bands at 4 k-points): 6 s on 4 vCPUs (AMD EPYC).", "Our DFT code, r²SCAN DFPT Γ-point phonons, permittivity and Born charges with their ground state (8 atoms, 120 k-points, further k-points of its own for the field's response): 13 s on 16 vCPUs (AMD EPYC).", "pydefect, finite-size charge corrections, 10 runs: 2 to 3 s each on 4 vCPUs, summing to 24 s.", "Its runs, timed or not, include those on the perfect crystal, and the semilocal search for the defect's structures."]}}